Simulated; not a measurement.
{"formula": "La2Rh4PdAs3", "space_group": "P-4m2", "property": "relaxed structure and formation energy", "method": {"name": "r²SCAN", "program": "dft", "known_error": "On compounds other than oxides and halides in our tests, it missed measured formation enthalpies by 0.06 eV per atom and volumes by 1.6% on average. Its competing phases and elements may have used any of our builds. Put on one zero, their energies agreed within 0.13 meV per atom in nine of ten, but about one magnetic run in fifty ended in another state."}, "notes": ["A learned potential took the relaxation's first steps, and DFT finished it. No distortion of lower symmetry was looked for, except any that an order of spins or orbitals brings, so the crystal may be unstable against one.", "The hull is built from a list of measured and predicted phases of these elements, in the same method. Most of those were relaxed by a learned potential and then loosely by DFT, which in a few left the potential's cell as it was.", "In our tests the cohesive energies of 22 transition metals missed by 0.4 eV per atom on average, and a compound carries its elements' errors in proportion.", "The states at the Fermi level are averaged over about 0.1 eV.", "A label such as Rh1 counts that element's sites, in the structure's order.", "Our list of phases has no other structure of this formula, so none was compared."], "values": {"formation_energy_eV_per_atom": -0.943, "energy_above_hull_meV_per_atom": 62, "cohesive_energy_eV_per_atom": 5.18, "band_gap_eV": 0.0, "states_at_fermi_level_per_eV_per_atom": 0.47, "unenhanced_sommerfeld_coefficient_mJ_per_K2_per_mol_of_atoms": 1.1, "density_g_per_cm3": 9.13, "volume_Å3_per_atom": 18.57, "magnetic_order": "none", "dimensions_of_bonding": 3, "is_polar": false, "nearest_neighbours_Å": {"Rh–As": 2.36, "Rh–Pd": 2.61, "La–Rh": 3.11}, "neighbours": {"La": "8 Rh (4 at 3.11 and 4 at 3.48 Å), 2 Pd at 3.26 Å and 6 As (2 at 3.26 and 4 at 3.28 Å) [LaAs₆ trigonal prism; 1 more As at 4.15 Å]", "Rh1 and Rh2": "4 As at 2.50 Å, 4 Rh at 2.96 Å and 4 La at 3.48 Å [RhAs₄ tetrahedron, angles 107 to 114°]", "Rh3": "3 As (1 at 2.36 and 2 at 2.61 Å), 2 Pd at 2.61 Å and 4 La at 3.11 Å", "Pd": "4 Rh at 2.61 Å, 4 As at 2.96 Å and 4 La at 3.26 Å", "As1": "4 Rh at 2.61 Å, 4 Pd at 2.96 Å and 4 La at 3.26 Å", "As2": "5 Rh (1 at 2.36 and 4 at 2.50 Å) and 4 La at 3.28 Å"}, "lowest_mixture_of_other_formulas": [{"formula": "LaRh3As2", "space_group": "C2/m", "share_of_atoms": 0.72, "formation_energy_eV_per_atom": -0.96, "structure_is_from": "Alexandria"}, {"formula": "LaPdAs", "space_group": "P6_3/mmc", "share_of_atoms": 0.12, "formation_energy_eV_per_atom": -1.398, "structure_is_from": "the Materials Project"}, {"formula": "LaPd3", "space_group": "Pm-3m", "share_of_atoms": 0.08, "formation_energy_eV_per_atom": -0.82, "structure_is_from": "the Materials Project"}, {"formula": "LaRh2As", "space_group": "Cmcm", "share_of_atoms": 0.08, "formation_energy_eV_per_atom": -1.006, "structure_is_by_analogy": true}], "energy_above_that_mixture_meV_per_atom": 62}, "structure": {"cell": {"a": 4.193, "c": 10.564}, "sites": [["La", "2g", 0, 0.5, 0.2631], ["Rh", "1a", 0, 0, 0], ["Rh", "1b", 0.5, 0.5, 0], ["Rh", "2g", 0, 0.5, 0.6467], ["Pd", "1c", 0.5, 0.5, 0.5], ["As", "1d", 0, 0, 0.5], ["As", "2g", 0, 0.5, 0.8706]], "relaxed_in": "r²SCAN", "before_relaxation": {"source": "a calculated one from the Alexandria database", "space_group": "P-4m2", "cell": {"a": 4.097, "c": 11.255}, "sites": [["La", "2g", 0, 0.5, 0.2655], ["Rh", "1a", 0, 0, 0], ["Rh", "1b", 0.5, 0.5, 0], ["Rh", "2g", 0, 0.5, 0.6623], ["Pd", "1c", 0.5, 0.5, 0.5], ["As", "1d", 0, 0, 0.5], ["As", "2g", 0, 0.5, 0.8746]]}}, "notes_on_the_results": {"notes": ["Through its 6 As, La shares faces with 2 La, edges with 2 La, 9 Rh and 2 Pd, and corners with 8 La (La–As–La 126 to 129°), 10 Rh and 4 Pd. Through their 4 As, Rh1 and Rh2 each share edges with 4 La and 4 Rh, and corners with 8 La and 8 Rh (Rh–As–Rh 114 to 123°). Through its 3 As, Rh3 shares edges with 5 La and 2 Pd, and corners with 2 La, 10 Rh (Rh–As–Rh 107 to 123°) and 4 Pd. Through its 4 As, Pd shares edges with 4 La, 4 Rh and 4 Pd, and corners with 8 La, 8 Rh and 4 Pd (Pd–As–Pd 180°).", "The formation energy is relative to double hcp La, fcc Rh, fcc Pd (ferromagnetic in r²SCAN, unlike the real metal; the moments lower that metal by about 10 meV per Pd atom) and black As (not its usual form).", "No lower state came from starting with parallel spins."]}, "run_times": {"relaxation_and_ground_state": ["The learned potential PET-MAD, first guess at the structure, which DFT may not use (10 atoms): 11 s on 4 vCPUs (AMD EPYC).", "r²SCAN single point, 5 runs (10 atoms): from 13 s (196 k-points, light settings) to 27 s (486 k-points) on 4 vCPUs (AMD EPYC), summing to 1.8 min.", "r²SCAN relaxation (10 atoms, 196 k-points, 7 steps): 35 s on 4 vCPUs (AMD EPYC).", "r²SCAN single point with band energies (10 atoms, 256 k-points, bands at 126 k-points): 22 s on 16 vCPUs (Intel Xeon).", "Together these used 16 vCPU-minutes."]}}